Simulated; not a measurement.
{"formula": "Nd", "space_group": "Fm-3m", "property": "Bader charges", "method": {"name": "r²SCAN, with Bader's analysis of the density", "program": "our DFT code", "known_error": "In our tests on ten compounds of lanthanides with 4f in the core, our DFT code's charge on the lanthanide was 0.03 to 0.08 e higher than VASP's, and no other element's differed by more."}, "notes": ["A Bader charge is not an oxidation state: in a salt it's usually smaller, and in an alloy it also counts how the atoms share the space.", "Our own script averages the atoms' charges, and gives any maximum of the density on a bond between two like atoms of a non-metal or metalloid to those atoms.", "Electrons between the atoms, as in an electride, count as an atom's unless the density has a maximum there.", "The remaining notes are on the crystal's structure and ground state.", "A real form can lie above another if it is made at high pressure or temperature. DFT can also misrank two forms, as r²SCAN puts rutile above anatase, and hcp Co above bcc.", "Nd is calculated as trivalent, with its 4f electrons held in the core, so their moment and levels are left out. Its PAW file is pslibrary's, regenerated with an added f projector that was set by agreement with VASP."], "values": {"mean_charges_e": {"Nd": 0.03}, "mean_basin_volumes_Å3": {"Nd": 35.3}, "electrons_outside_the_atoms_per_formula_unit": 0.03}, "structure": {"cell": {"a": 5.219}, "sites": [["Nd", "4a", 0, 0, 0]], "relaxed_in": "r²SCAN", "starting_structure": "a calculated one from the Materials Project"}, "ground_state": {"method": "r²SCAN", "program": "our DFT code", "energy_above_hull_meV_per_atom": 12, "magnetic_order_without_4f_moments": "none"}, "notes_on_the_results": {"notes": ["The density has maxima away from the nuclei, whose 0.03 electrons per formula unit belong to no atom.", "The remaining notes are on the crystal's structure and ground state.", "Another structure of this formula, a measured one (COD 9008526) in space group P6_3/mmc, lies 12 meV per atom below the crystal."]}, "run_times": {"this_property": ["Our DFT code, r²SCAN single point with Bader charges (1 atom, 18×18×18 k-mesh): 5 s on 4 vCPUs (AMD EPYC)."]}}